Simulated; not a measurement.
{"conductor": "Cu3Al (space group Pmmn)", "space_group": "Pmmn (59)", "shape": "a free-standing (100) film", "atoms_in_the_bare_cut's_repeat": "AlCu3", "nominal_thickness_nm_at_r²SCAN's_lattice": 0.21, "series": ["The (100) films of Cu3Al (space group Pmmn)"], "about": "The ballistic conductance counts the channels that are open along the current, with the atoms at rest. It's the most that this perfect periodic structure could pass, with ideal contacts, and isn't a resistivity: a real line conducts far less once it's longer than a mean free path, and roughness can scatter its surface's states most.", "method": "Plane-wave PAW DFT in VASP, in r²SCAN, PBEsol and RPBE, at 450 eV, with the datasets Al and Cu, about 15 Å of vacuum and no dipole correction. The structure is r²SCAN's, and in PBEsol and RPBE it's scaled evenly to that method's own bulk volume, without being relaxed again. The self-consistent run, which gives the work function, has a Gaussian smearing of 0.06 eV, and k-points that span 60 Å or more. In its fixed potential we took the bands and their slopes at 270 k-points in r²SCAN, on a mesh that is 2 times as fine near the Fermi level. Our own script then continued each level linearly across its cell of that mesh, found the chemical potential at 300 K, and averaged the number of open channels over the electrons' energies. The bulk's values are calculated likewise, along the same direction. The nominal thickness is that of a layer that holds the conductor's atoms at the bulk's mean volume for an atom. The excess energy is at 0 K, over as much of the bulk crystal as its atoms make. 1 fΩ m² is 10⁻¹⁵ Ω m², and one quantum is 77.5 µS.", "structure_found_by": "It's a flat cut through the crystal. It keeps r²SCAN's bulk lattice along its plane, in the shortest repeat. PBEsol relaxed all its atoms, both as cut and from a shaken start with no symmetry. The shaken one ended no lower, to within 4 meV, so r²SCAN then relaxed the other. Longer repeats and other packings weren't searched, so it needn't be the lowest form, and a real film might reconstruct or break up. r²SCAN's relaxation has 0.1 eV of smearing, and k-points that span 40 Å or more. With those it also tried a start with parallel moments and one with mixed signs. No moment of 0.1 μB stayed that lowers the cell by 3 meV, so the final runs start with no spin.", "tests": "Our sums gave free electrons' exact conductance within 1% in one, two and three dimensions, but they can miscount at a node or a small gap, usually upwards, unless the mesh there is very fine. Several metals' bulk conductances are within about 1% of those that a second code, our DFT code, gave by another method, and CoSi's and CuAl2's within 3%. A finer mesh moved most tested bulks' by at most about 1%. In seven films, of Cu, Ru, Mo, NiAl, MoP, CoSi and NbAs, a cutoff of 600 eV, 5 Å more vacuum, denser k-points or a finer mesh for the bands moved r²SCAN's conductance by at most 1.1%, its excess energy by 0.4% and its work function by 0.03 eV (0.7%). ", "lab_check": "The conductance hasn't been checked against measurements. The work functions missed our check, on 24 clean faces of ten elements, in films of 1.5 nm or more, against Derry, Kern and Worth's recommended values (as arXiv:1902.07811 quotes them). On average r²SCAN's were 0.28 eV (5.9%) off, PBEsol's 0.20 eV (4.2%) and RPBE's 0.41 eV (8.7%), mostly too low, where our mark was 5%. Their changes between faces were 38 to 43% off, against a mark of 35%, though about 89% had the right sign.", "doubts": ["Some of these results are doubtful; see the notes after them."], "results": {"r²SCAN": {"ballistic_conductance_along": {"[001]": {"in_quanta_of_2e2_over_h_per_nm_of_width": 4.12, "per_area_of_the_cross_section_per_fOhm_m2": 1.53, "the_bulk's_per_fOhm_m2": 0.944, "over_the_bulk's": 1.62, "quanta_with_the_chemical_potential_shifted_by_eV": {"-0.2": 3.81, "-0.1": 3.95, "+0.1": 4.23, "+0.2": 4.25}, "conductivity_over_the_bulk's_if_all_states_had_one_lifetime": 1.91}, "[010]": {"in_quanta_of_2e2_over_h_per_nm_of_width": 3.78, "per_area_of_the_cross_section_per_fOhm_m2": 1.4, "the_bulk's_per_fOhm_m2": 0.942, "over_the_bulk's": 1.48, "quanta_with_the_chemical_potential_shifted_by_eV": {"-0.2": 3.98, "-0.1": 3.85, "+0.1": 3.53, "+0.2": 3.37}, "conductivity_over_the_bulk's_if_all_states_had_one_lifetime": 1.44}}, "density_of_states_at_the_chemical_potential_per_eV_and_atom_of_the_conductor": 0.441, "the_bulk's_density_of_states": 0.305, "work_function_eV": 4.39, "excess_energy_eV_per_atom": 0.933, "excess_energy_per_nominal_surface_J_m2": 1.3}, "PBEsol": {"lengths_scaled_by": 0.998, "ballistic_conductance_along": {"[001]": {"in_quanta_of_2e2_over_h_per_nm_of_width": 4.21, "per_area_of_the_cross_section_per_fOhm_m2": 1.56, "the_bulk's_per_fOhm_m2": 0.957, "over_the_bulk's": 1.63, "quanta_with_the_chemical_potential_shifted_by_eV": {"-0.2": 3.84, "-0.1": 4.01, "+0.1": 4.3, "+0.2": 4.36}, "conductivity_over_the_bulk's_if_all_states_had_one_lifetime": 1.95}, "[010]": {"in_quanta_of_2e2_over_h_per_nm_of_width": 3.78, "per_area_of_the_cross_section_per_fOhm_m2": 1.4, "the_bulk's_per_fOhm_m2": 0.96, "over_the_bulk's": 1.46, "quanta_with_the_chemical_potential_shifted_by_eV": {"-0.2": 4.27, "-0.1": 3.97, "+0.1": 3.5, "+0.2": 3.34}, "conductivity_over_the_bulk's_if_all_states_had_one_lifetime": 1.42}}, "density_of_states_at_the_chemical_potential_per_eV_and_atom_of_the_conductor": 0.46, "the_bulk's_density_of_states": 0.322, "work_function_eV": 4.47, "excess_energy_eV_per_atom": 0.978, "excess_energy_per_nominal_surface_J_m2": 1.37}, "RPBE": {"lengths_scaled_by": 1.0232, "ballistic_conductance_along": {"[001]": {"in_quanta_of_2e2_over_h_per_nm_of_width": 3.98, "per_area_of_the_cross_section_per_fOhm_m2": 1.44, "the_bulk's_per_fOhm_m2": 0.936, "over_the_bulk's": 1.54, "quanta_with_the_chemical_potential_shifted_by_eV": {"-0.2": 3.6, "-0.1": 3.82, "+0.1": 4.06, "+0.2": 4.2}, "conductivity_over_the_bulk's_if_all_states_had_one_lifetime": 1.83}, "[010]": {"in_quanta_of_2e2_over_h_per_nm_of_width": 3.3, "per_area_of_the_cross_section_per_fOhm_m2": 1.19, "the_bulk's_per_fOhm_m2": 0.953, "over_the_bulk's": 1.25, "quanta_with_the_chemical_potential_shifted_by_eV": {"-0.2": 3.89, "-0.1": 3.6, "+0.1": 3.07, "+0.2": 3.46}, "conductivity_over_the_bulk's_if_all_states_had_one_lifetime": 1.19}}, "density_of_states_at_the_chemical_potential_per_eV_and_atom_of_the_conductor": 0.453, "the_bulk's_density_of_states": 0.336, "work_function_eV": 4.15, "excess_energy_eV_per_atom": 0.701, "excess_energy_per_nominal_surface_J_m2": 0.93}}, "agreement_on_the_conductance_per_area": {"[001]": {"range_across_methods_as_percent_of_their_mean": 8, "it_is": "above the bulk's in every method"}, "[010]": {"range_across_methods_as_percent_of_their_mean": 16, "it_is": "above the bulk's in every method"}}, "inside_the_film": {"about": "In r²SCAN. The shares of the conductance along [001] weigh each state by its projections on the atoms' spheres, which favour d orbitals.", "layers": 1, "percent_of_the_conductance_by_layer_from_the_top": [["AlCu3", 100.0]]}, "structure_in_r²SCAN": {"repeat_A": [[4.4724, 0.0, 0.0], [0.0, 5.1371, 0.0]], "currents'_directions": {"[001]": [1.0, 0.0, 0.0], "[010]": [0.0, -1.0, 0.0]}, "atoms_A": [["Cu", 5.211, 1.288, 7.5], ["Cu", 5.211, 3.849, 7.5], ["Cu", 2.975, 2.569, 7.5], ["Al", 2.975, 0.0, 7.5]]}, "notes_on_the_results": {"doubts": ["In r²SCAN and PBEsol the chemical potential is over 0.05 eV from the self-consistent run's Fermi level, so that run's k-points or smearing may be too coarse, and the work function may be as far off."]}, "run_times": ["r²SCAN relaxation of a bulk crystal, in VASP, 2 runs (8 atoms): 101 to 342 s each on 16 vCPUs (AMD EPYC, Intel Xeon).", "r²SCAN bands of a bulk crystal, in VASP (8 atoms): 1,508 s on 32 vCPUs (AMD EPYC).", "PBEsol relaxation of a bulk crystal, in VASP, 2 runs (8 atoms): 50 to 283 s each on 16 vCPUs (AMD EPYC).", "PBEsol bands of a bulk crystal, in VASP (8 atoms): 558 s on 32 vCPUs (AMD EPYC).", "RPBE relaxation of a bulk crystal, in VASP, 2 runs (8 atoms): 68 to 241 s each on 16 vCPUs (AMD EPYC).", "RPBE bands of a bulk crystal, in VASP (8 atoms): 674 s on 32 vCPUs (AMD EPYC).", "PBEsol relaxation of a film, in VASP, 2 runs (4 atoms): 35 to 92 s each on 16 vCPUs (AMD EPYC).", "r²SCAN relaxation of a film, in VASP (4 atoms): 121 s on 16 vCPUs (AMD EPYC).", "r²SCAN single point of a film, in VASP, 2 runs (4 atoms): 125 to 168 s each on 16 vCPUs (AMD EPYC).", "r²SCAN bands of a film, in VASP (4 atoms): 833 s on 16 vCPUs (AMD EPYC).", "r²SCAN single point of a bulk crystal, in VASP (8 atoms): 519 s on 16 vCPUs (AMD EPYC).", "PBEsol bands of a film, in VASP (4 atoms): 340 s on 16 vCPUs (Intel Xeon).", "PBEsol single point of a bulk crystal, in VASP (8 atoms): 152 s on 16 vCPUs (Intel Xeon).", "RPBE bands of a film, in VASP (4 atoms): 416 s on 16 vCPUs (AMD EPYC).", "RPBE single point of a bulk crystal, in VASP (8 atoms): 136 s on 16 vCPUs (AMD EPYC)."]}